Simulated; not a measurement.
{"material": "amorphous As₄₇Te₅₃", "nominal_atomic_percent": {"As": 47.0, "Te": 53.0}, "how_its_cells_were_made": "A learned potential (a NEP) cooled 6 melts of about 100 atoms (starting temperature 1200 K) at 0.7 K/ps, under 0.3 GPa, and another, PET-MAD, annealed them. VASP, in r²SCAN+rVV10 without spin, then relaxed each glass's atoms and volume at 0 K. The melts were cooled under a load, which was chosen to bring six trial glasses near their measured densities. So fast a quench leaves more disorder than a real glass has, and the composition may really crystallise or unmix.", "cell": "Number 1 of 6. One cell's values scatter about the glass's.", "atoms_in_the_cell": {"As": 46, "Te": 52}, "structure": {"method": "A learned potential's quench, last relaxed in r²SCAN+rVV10 by our DFT code.", "cubic_cell_side_angstrom": 14.528, "positions_angstrom": {"As": [[13.72, 6.01, 4.15], [4.39, 12.68, 12.02], [3.41, 9.87, 10.42], [0.4, 12.98, 7.66], [9.63, 14.43, 9.87], [3.61, 12.75, 6.48], [4.38, 6.21, 4.41], [2.24, 2.27, 0.61], [6.0, 4.25, 6.2], [12.78, 10.98, 2.54], [11.35, 1.62, 7.0], [13.13, 8.11, 7.0], [11.07, 8.69, 3.5], [6.22, 5.89, 2.74], [3.83, 0.33, 7.83], [4.94, 7.42, 1.2], [0.75, 11.75, 11.42], [12.53, 3.87, 4.05], [2.25, 12.48, 13.33], [7.34, 9.78, 10.29], [13.39, 1.6, 8.44], [3.96, 11.61, 2.73], [6.57, 3.95, 12.89], [7.73, 3.96, 10.72], [5.39, 9.14, 11.75], [1.77, 12.47, 3.65], [12.35, 9.45, 10.72], [2.39, 2.13, 6.84], [11.8, 9.75, 5.67], [6.71, 6.05, 9.81], [5.66, 11.0, 13.36], [6.91, 1.8, 2.8], [0.74, 7.01, 9.91], [9.78, 2.19, 8.85], [8.56, 7.58, 10.6], [13.11, 11.74, 4.87], [13.7, 13.75, 11.5], [10.68, 12.25, 2.07], [8.1, 7.75, 13.05], [0.93, 1.33, 13.3], [3.14, 7.8, 2.88], [9.39, 10.58, 3.39], [4.01, 9.65, 4.22], [13.69, 10.31, 12.66], [2.79, 4.49, 3.65], [12.08, 6.77, 13.81]], "Te": [[0.17, 5.56, 1.75], [10.76, 5.04, 2.41], [14.09, 7.94, 0.49], [1.29, 5.36, 5.64], [5.9, 2.3, 9.64], [8.52, 5.34, 14.04], [9.56, 6.76, 4.36], [1.93, 14.22, 9.5], [8.61, 2.99, 4.37], [9.88, 10.38, 7.35], [14.22, 9.72, 8.83], [9.08, 12.9, 5.97], [3.54, 7.7, 8.95], [11.78, 2.81, 10.59], [0.14, 12.48, 1.5], [5.35, 3.65, 1.69], [13.0, 0.75, 1.14], [7.05, 14.32, 10.43], [2.89, 10.19, 14.41], [10.44, 8.89, 13.61], [12.66, 6.81, 11.2], [1.8, 8.36, 11.99], [11.93, 3.11, 0.08], [4.12, 4.33, 8.0], [0.86, 10.33, 4.87], [1.41, 4.41, 10.3], [5.28, 13.14, 4.53], [6.55, 8.99, 4.25], [8.24, 11.31, 12.29], [0.12, 0.52, 6.06], [7.52, 13.36, 0.57], [3.15, 1.78, 11.93], [11.26, 4.21, 6.34], [14.31, 3.76, 12.93], [5.66, 8.98, 7.41], [8.53, 1.38, 0.78], [3.26, 5.81, 14.52], [7.33, 1.98, 6.67], [7.64, 6.03, 7.33], [5.39, 0.19, 13.45], [13.72, 4.3, 8.43], [12.66, 13.21, 9.08], [10.77, 13.97, 4.11], [12.02, 12.42, 12.97], [10.94, 7.53, 8.22], [0.58, 1.75, 2.66], [3.79, 0.23, 1.25], [5.33, 11.59, 8.18], [4.68, 5.64, 12.17], [3.73, 2.21, 4.6], [7.6, 9.64, 1.73], [10.44, 0.88, 12.21]]}}, "density": {"method": "The volume that VASP's r²SCAN+rVV10 gave after the learned potential's quench.", "known_error": "It was about 4% under the measured density in 32 chalcogenide glasses and films.", "g_per_cm3": 5.46}, "thermal_conductivity": {"method": "Calculated by the harmonic theory of Allen and Feldman, in r²SCAN+rVV10 without spin, by our plane-wave PAW DFT code. That relaxed the cell's atoms again at its volume, to 0.003 eV/Å, and found its force constants by perturbation theory, at 300 eV and Γ. They were interpolated to 4×4×4 wavevectors, with the long-ranged forces of the Born charges. A mode's diffusivity sums its couplings to the others by the heat flux, and we gave that sum's delta function a Gaussian's standard deviation of 0.32 meV, which is four spacings of the lower half of the modes. The modes have Bose–Einstein statistics, and the structure is frozen at every temperature. Anharmonicity, the long free paths of sound waves, any electrons' heat and a film's interfaces are left out.", "known_error": "It usually reads low, and it failed its check on changes. For about 35 chalcogenide glasses and films at room temperature, it gave a median of about 0.75 of the measured value, and 0.6 to 1.15 for eight in ten. Most bulk selenides read about 0.7, as did Ge₂Sb₂Te₅, the best-measured film, while one laboratory's films and two Te-rich glasses mostly read high. It followed the changes among bulk Ge–Ga–Se glasses, but among like tellurides it did worse than assuming none. Other temperatures are unchecked, and many such glasses soften or crystallise below 600 K.", "at_300_k_w_per_m_k": 0.14, "along_x_y_and_z_at_300_k_w_per_m_k": [0.146, 0.14, 0.135], "by_temperature_w_per_m_k": {"100 K": 0.131, "150 K": 0.136, "200 K": 0.139, "250 K": 0.14, "300 K": 0.14, "400 K": 0.141, "500 K": 0.141, "600 K": 0.141}}, "dielectric_response": {"method": "Perturbation theory in r²SCAN+rVV10 by our DFT code, on one shifted k-point, with the ions' part from the harmonic modes at Γ. One soft mode can dominate that part in a cell.", "known_error": "These weren't checked against measurements, and defect levels in a quenched cell's gap can inflate them. In 99 chalcogenide cells the electronic constant was a median 6% above that of a method in VASP, and the static one 9%. In this cell, the program warned that the k-points may be too few for this response.", "electronic_dielectric_constant": 18.2, "static_dielectric_constant": 29.3, "mean_born_charges_e": {"As": 0.73, "Te": -0.65}}, "run_times": ["r²SCAN+rVV10 relaxation, perturbation theory with a field and Allen–Feldman sums in our DFT code (98 atoms): 1,206 s on 16 vCPUs (AMD EPYC)."]}